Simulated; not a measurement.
{"step": "SiI* → I* + Si*", "face": "NiSi(111)", "about": "Part of a network of reactions for the thermal atomic layer deposition of NiSi on itself. The slab was cut from the crystal at rev-vdW-DF2's lattice (a = 5.156, b = 3.364, c = 5.600 Å), and is 8.2 Å thick, with its lowest 57% of atoms held and Ni and Si outermost. In rev-vdW-DF2 it had the lowest surface energy, by only 1 to 3%, of 39 endings of 9 low-index faces that aren't polar, each in its smallest cell, at chemical potentials midway between those of the film's equilibria with its two neighbouring solids. In rev-vdW-DF2's tests of this slab with Cl, CO and an adatom, a finer k-mesh than the energies' moved an energy of adsorption by up to 0.01 eV (0.8%), a wider cell (where the site was the same) by 0.009 eV (0.7%), and more held layers by 0.03 eV (2.3%), where the percentages are of those energies' mean size.", "method": "Plane-wave PAW DFT in our DFT code. rev-vdW-DF2 made the structures and vibrations, from starts that learned potentials proposed, and r²SCAN+rVV10, optB88-vdW and RPBE are single points on those structures. optB88-vdW is close kin to rev-vdW-DF2, so their agreement shows little, and RPBE has no dispersion, so it binds large fragments too weakly. A star marks what is adsorbed. Each fragment is alone in its cell on a clean face, where a film that grows is crowded and rough. Energies are electronic, with no zero-point energy unless they say so. The slab is Ni42Si48, with its lowest 51 atoms held, in a cell of 1.16 nm² by 25 Å, with a dipole correction. Its k-mesh is 2×2 shifted for structures and 3×3 shifted for energies, which are extrapolated from a Gaussian smearing of 0.2 eV. Each energy had a search for lower electronic states. rev-vdW-DF2's also tested for a magnet, and the other methods have spin only where it found one. Wavenumbers are with the slab held still, so by the reduced mass the stretch of a bond to one of its atoms is too low, by up to about half where that atom is much the lighter. Reactants and products are each at their lowest found, and apart, from runs that aren't among those timed here. Atoms count as bonded within 1.22 times the sum of their covalent radii plus 0.1 Å, and hollows of different stacking aren't told apart.", "search": "The learned potential PET-MAD began 18 scans and 40 guesses with the bonds half made, and refined the lowest, which it also tried at 24 other places. Another learned potential climbed from 32 copies of the lowest tops. DFT tried 3 of the lowest paths, and a lower one may exist. Moves between sites and conformers are taken to be faster than the step. One calculator jumped between all these structures, which is the likely cause of any warning on its trajectory's energy.", "known_errors": ["Against 15 barriers of small molecules on Ru, Rh, Ir and NiAl, derived from measurements (three are those of functionals that match molecular beams, one of them RPBE), the mean absolute error was 0.41 eV (46% of the mean size) in rev-vdW-DF2, 0.50 (55%) in r²SCAN+rVV10, 0.35 (39%) in optB88-vdW and 0.16 (18%) in RPBE. On average rev-vdW-DF2 put the 7 from the gas 0.56 eV (77%) too low, the 5 splittings on the surface 0.29 eV (31%) too low and the 3 recombinations 0.28 eV (22%) too high. In rev-vdW-DF2, 29 differences between them of over 0.2 eV (0.87 on average) were 58% off, and 86% had the right sign. So rev-vdW-DF2 missed our pass mark (0.2 eV and 25%, with differences under 50% off and 85% right in sign). RPBE met it. Trends between faces are barely tested. No measured case had a halogen, a precursor or a large ligand, or was on Mo or a silicide.", "A random 162 steps were searched again on PET-MAD alone, about three times as hard and from another seed. In rev-vdW-DF2 its top was over 0.1 eV lower (about 14% of a typical barrier) in 24, and that much higher in 11. Only 10 of the lower ones were converged saddles that lead to the products, and those were at most 0.5 eV lower.", "As a test of the program alone, VASP made r²SCAN+rVV10 single points on the same structures for 1099 steps of smaller fragments without spin. Its barriers differed from our DFT code's by a mean 0.004 eV (0.6% of their mean size), and by at most 0.03."], "outcome": "The top is a saddle that was converged on DFT's forces, with a negative curvature along its mode. DFT relaxations from its two sides gave the structures before and after it. Those could stop at 0.05 eV/Å, so either may be a shelf and no true minimum.", "top_above_the_reactants_eV": {"rev-vdW-DF2": 0.32, "r²SCAN+rVV10": 0.44, "optB88-vdW": 0.34, "RPBE": 0.41, "range": "0.12 eV, 32% of their mean size (0.12 eV without RPBE)"}, "reaction_energy_eV": {"rev-vdW-DF2": -0.36, "r²SCAN+rVV10": -0.42, "optB88-vdW": -0.36, "RPBE": -0.31, "range": "0.11 eV, 30% of their mean size (0.06 eV without RPBE)", "signs": "agree"}, "rates": {"about": "By transition-state theory, at kT/h over the highest in free energy of the top and the two sides, with no tunnelling, diffusion or count of equivalent paths. Where two fragments meet, a constant is per site, and is to be multiplied by both coverages. The adsorbate's atoms vibrate harmonically on a rigid slab, with imaginary modes and those under 50 cm⁻¹ raised to that, which understates the entropy of what is loosely bound.", "°C": [200, 300, 400], "forward": {"rev-vdW-DF2_zero_point_change_to_the_top_eV": -0.01, "rev-vdW-DF2_prefactor_over_the_top_at_300_°C_per_s": "2.1e+12", "log10_rate_constant_per_s": {"rev-vdW-DF2": [9.0, 9.6, 10.0], "r²SCAN+rVV10": [7.8, 8.6, 9.1], "optB88-vdW": [8.8, 9.5, 9.9], "RPBE": [8.0, 8.8, 9.3], "range": [1.2, 1.0, 0.9], "range_without_RPBE": [1.2, 1.0, 0.9]}}, "backward": {"rev-vdW-DF2_zero_point_change_to_the_top_eV": -0.01, "rev-vdW-DF2_prefactor_over_the_top_at_300_°C_per_s": "2.1e+12", "log10_rate_constant_per_s": {"rev-vdW-DF2": [5.1, 6.3, 7.2], "r²SCAN+rVV10": [3.2, 4.8, 5.9], "optB88-vdW": [5.0, 6.3, 7.2], "RPBE": [4.7, 6.0, 7.0], "range": [1.9, 1.5, 1.3], "range_without_RPBE": [1.9, 1.5, 1.3]}}}, "in_rev-vdW-DF2": {"apart": {"SiI*": "Si to 2 Ni and 3 Si", "I*": "I to 1 Si", "Si*": "Si to 2 Ni and 3 Si"}, "along_the_path": {"before": {"eV_against_the_top_on_the_structures_mesh": -0.32, "parting_Si1–I2_Å": 2.51, "bonded": "Si to 2 Ni and 3 Si"}, "top": {"eV_against_the_top_on_the_structures_mesh": 0.0, "parting_Si1–I2_Å": 2.9, "bonded": "Si to 2 Ni and 3 Si; I to 1 Si"}, "after": {"eV_against_the_top_on_the_structures_mesh": -0.21, "parting_Si1–I2_Å": 3.72, "bonded": "Si to 2 Ni and 3 Si; I to 1 Si"}}, "at_the_top": {"bonds_to_the_slab_Å": {"Si1–Si(s)": [2.37, 2.4, 2.44], "Si1–Ni(s)": [2.49, 2.62], "I2–Si(s)": [2.88]}, "own_bonds_Å": {"Si1–I2": 2.9}, "bader_charge_e": -0.19, "bader_charges_e": {"Si1": 0.14, "I2": -0.33}, "work_function_eV": {"clean": 4.92, "with_it": 5.04}, "d_band_centre_of_the_bonded_atoms_when_clean_eV": -2.1, "largest_move_of_a_slab_atom_Å": 0.24, "wavenumbers_cm-1": "47i 40 84 200 267 289", "structure_Å": "Si1 0.00 0.00 0.61; I2 0.99 2.00 2.47; Ni(s) 1.22 0.82 -1.40; Si(s) -0.82 1.81 -0.74; Si(s) -1.15 -1.99 -0.20; Ni(s) -2.49 0.05 -0.19; Si(s) 2.13 -0.88 0.06; Si(s) 2.18 2.53 -0.10"}}, "run_times": ["a search for a fragment's poses with the learned potential PET-MAD (92 atoms): 190 s on 16 vCPUs (AMD EPYC).", "a search for a step's saddles with the learned potential PET-MAD (92 atoms): 474 s on 16 vCPUs (Intel Xeon).", "rev-vdW-DF2 search for a saddle and its ends in our DFT code, with the learned potential PET-MAD choosing the steps (92 atoms): 1,001 s on 16 vCPUs (Intel Xeon).", "rev-vdW-DF2 relaxation of a slab in our DFT code (90 atoms): 40 s on 16 vCPUs (AMD EPYC).", "rev-vdW-DF2 single point on a slab in our DFT code, with a search for lower electronic states, 3 runs (90 to 92 atoms): 27 to 255 s each on 16 vCPUs (AMD EPYC).", "r²SCAN+rVV10 single point on a slab in our DFT code, with a search for lower electronic states, 2 runs (90 to 92 atoms): 126 to 189 s each on 16 vCPUs (AMD EPYC).", "optB88-vdW single point on a slab in our DFT code, with a search for lower electronic states, 2 runs (90 to 92 atoms): 44 to 66 s each on 16 vCPUs (AMD EPYC).", "RPBE single point on a slab in our DFT code, with a search for lower electronic states, 2 runs (90 to 92 atoms): 29 to 143 s each on 16 vCPUs (AMD EPYC, Intel Xeon).", "searches for saddles and their ends with a learned potential, and not DFT (92 atoms): 9 s on one shared H100.", "rev-vdW-DF2 force constants of an adsorbate by finite differences in our DFT code (92 atoms): 258 s on 16 vCPUs (Intel Xeon)."]}